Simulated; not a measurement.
{"formula": "MnPd3", "space_group": "I4/mmm", "property": "Bader charges", "method": {"name": "r²SCAN, with Bader's analysis of the density", "program": "our DFT code", "known_error": "In our tests on over 100 crystals, our DFT code's and VASP's mean charges of an element differed by 0.01 e in the median, and by about 0.3 e at most, in perchlorates, where our DFT code's match a calculation with all the electrons."}, "notes": ["A Bader charge is not an oxidation state: in a salt it's usually smaller, and in an alloy it also counts how the atoms share the space.", "Our own script averages the atoms' charges, and gives any maximum of the density on a bond between two like atoms of a non-metal or metalloid to those atoms.", "Electrons between the atoms, as in an electride, count as an atom's unless the density has a maximum there.", "The remaining notes are on the crystal's structure and ground state.", "r²SCAN can give a metal moments that are too large, or that the real one lacks, and can choose the wrong order."], "structure": {"cell": {"a": 3.897, "c": 15.656}, "sites": [["Mn", "4e", 0, 0, 0.1243], ["Pd", "4c", 0, 0.5, 0], ["Pd", "4d", 0, 0.5, 0.25], ["Pd", "4e", 0, 0, 0.3749]], "relaxed_in": "r²SCAN", "starting_structure": "a measured one from the Crystallography Open Database"}, "values": {"mean_charges_e": {"Mn": 0.97, "Pd": -0.32}, "mean_basin_volumes_Å3": {"Mn": 10.8, "Pd": 16.2}}, "ground_state": {"method": "r²SCAN", "program": "our DFT code", "energy_above_hull_meV_per_atom": 0, "magnetic_order": "antiferromagnetic"}, "run_times": {"this_property": ["Our DFT code, r²SCAN single point with Bader charges (16 atoms, 392 k-points, spin-polarised): 33 s on 16 vCPUs (Intel Xeon)."]}}